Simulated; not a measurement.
{"formula": "PaRuPH", "space_group": "P4/nmm", "property": "Bader charges", "method": {"name": "r²SCAN, with Bader's analysis of the density", "program": "our DFT code", "known_error": "In our tests on over 100 crystals, our DFT code's and VASP's mean charges of an element differed by 0.01 e in the median, and by about 0.3 e at most, in perchlorates, where our DFT code's match a calculation with all the electrons."}, "notes": ["A Bader charge is not an oxidation state: in a salt it's usually smaller, and in an alloy it also counts how the atoms share the space.", "Our own script averages the atoms' charges, and gives any maximum of the density on a bond between two like atoms of a non-metal or metalloid to those atoms.", "Electrons between the atoms, as in an electride, count as an atom's unless the density has a maximum there.", "The values leave out spin–orbit coupling.", "The remaining notes are on the crystal's structure and ground state.", "Few compounds of Pa have been made, so a missing competing phase is likelier than usual.", "DFT can miss strong correlation in the 5f bands of protactinium, so the real states at the Fermi level may be quite different."], "values": {"mean_charges_e": {"Pa": 1.77, "Ru": -0.32, "P": -0.83, "H": -0.62}, "mean_basin_volumes_Å3": {"Pa": 18.6, "Ru": 14.8, "P": 15.9, "H": 5.6}}, "structure": {"origin_choice": 2, "cell": {"a": 4.017, "c": 6.808}, "sites": [["Pa", "2c", 0.25, 0.25, 0.3313], ["Ru", "2a", 0.75, 0.25, 0], ["P", "2c", 0.25, 0.25, 0.8024], ["H", "2b", 0.75, 0.25, 0.5]], "relaxed_in": "r²SCAN", "starting_structure": "a calculated one from the Alexandria database"}, "ground_state": {"method": "r²SCAN", "program": "our DFT code", "energy_above_hull_meV_per_atom": 0, "magnetic_order": "none"}, "run_times": {"this_property": ["Our DFT code, r²SCAN single point with Bader charges (8 atoms, 720 k-points): 57 s on 4 vCPUs (Intel Xeon)."]}}